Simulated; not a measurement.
{"formula": "LaZr2Co9", "space_group": "R-3m", "property": "plasma frequency and Fermi velocity", "method": {"name": "r²SCAN", "program": "The DFT code and BoltzTraP2 26.3.1", "known_error": "In our tests on 28 metals, its plasma frequencies missed the measured ones by 13% in the median and were mostly too high, most of all in the magnets Fe and FeSn, at 1.7 and 2.6 times the measured."}, "notes": ["BoltzTraP2 interpolated the bands from 968 irreducible k-points. The sums over the Fermi surface are at 300 K, without spin–orbit coupling. The plasma frequency is Drude's, unscreened. All electrons are taken to have one mean free path λ, which isn't calculated. Correlations that make electrons heavier are left out.", "These are the figures of the magnetic order that is given, and can change much with that order.", "The remaining notes are on the crystal's structure and ground state.", "r²SCAN puts the magnetic metals Cr, Fe and Co too low in energy beside many of their compounds, so one that has been made can seem unstable, most of all where that element is among its competing phases.", "r²SCAN can give a metal moments that are too large, or that the real one lacks, and can choose the wrong order."], "values": {"plasma_frequency_eV": 2.53, "rms_fermi_velocity_1e5_m_per_s": 1.97, "resistivity_times_mean_free_path_1e-16_ohm_m2": 18.4, "lowest_plasma_frequency_eV": 2.44, "highest_plasma_frequency_eV": 2.7, "resistivity_times_mean_free_path_along_best_axis_1e-16_ohm_m2": 17.4, "resistivity_times_mean_free_path_along_worst_axis_1e-16_ohm_m2": 18.9, "spin_polarisation_of_current_percent": 48}, "structure": {"cell": {"a": 4.996, "c": 23.624}, "sites": [["La", "3a", 0, 0, 0], ["Zr", "6c", 0, 0, 0.142], ["Co", "3b", 0, 0, 0.5], ["Co", "6c", 0, 0, 0.3284], ["Co", "18h", 0.1666, 0.8334, 0.2475]], "relaxed_in": "r²SCAN", "starting_structure": "a calculated one from the Alexandria database"}, "ground_state": {"method": "r²SCAN", "program": "dft", "energy_above_hull_meV_per_atom": 88, "magnetic_order": "ferromagnetic"}, "notes_on_the_results": {"notes": ["The plasma frequency is 2.44 eV in the ab plane and 2.70 along c, with a root mean square of 2.53.", "The resistivity times λ is 18.9 × 10⁻¹⁶ Ω m² in the ab plane and 17.4 along c, with a harmonic mean of 18.4.", "The mean plasma frequency is 2.18 eV for the majority spin and 1.29 eV for the minority spin, which add in squares. In these sums the two spins have 0.29 and 0.61 states per eV and atom, with root-mean-square velocities of 2.98 and 1.22 × 10⁵ m/s. With one relaxation time, the current's spin polarisation is 48%, in favour of the majority spin."]}, "run_times": {"this_property": ["r²SCAN single point with band energies, 10 runs (12 atoms, 500 k-points, spin-polarised): from 23 s (bands at 58 k-points) to 60 s (bands at 320 k-points) on 16 vCPUs (AMD EPYC), summing to 6.1 min.", "BoltzTraP2, band interpolation and Boltzmann transport, 4 runs (12 atoms, 26 bands): from 9 s (58 irreducible k-points) to 16 s (968 irreducible k-points) on 4 vCPUs (AMD EPYC), summing to 45 s.", "Together these used 1.7 vCPU-hours."]}}